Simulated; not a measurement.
{"material": "amorphous SiO₂/largely crystalline HfO₂ with an oxide layer of 75% Dy and 25% Na", "family": "dipole layers between amorphous silica and largely crystalline hafnia", "design": {"dopant": "Na", "codopant": "Dy", "share": 75}, "added_cations_1e14_per_cm2": {"Dy": 5.44, "Na": 1.81}, "method": "Learned potentials made this structure. NEP89 quenched the two films, and PET-MAD relaxed them, and then, with every mass set to 25 u, melted the middle of the stack at 5000 K, held it at 3200 K for 4.5 ps, cooled it to 1400 K in 9 ps and then to 100 K, and relaxed it. r²SCAN in our DFT code at 500 eV (PAW, Γ point, dipole correction) then relaxed it for up to 12 steps, towards 0.12 eV/Å. Atoms tagged 0 stayed where the potentials put them, and those tagged 2 moved as one body. The undoped stacks' and crystalline oxides' values were calculated beforehand in our DFT code, with the same PAW files. A threshold shift is the vacuum step of a blank, which is the same stack with a layer of HfO₂, less this stack's. The learned potential is poor for open 4f shells, so it melted Y in place of Dy, and only the DFT relaxation tells the two apart. There Dy is trivalent, with its 4f electrons held in the core, so their levels are left out of the gap.", "check_against_measurements": "This method missed its check: for six elements, differences between mean shifts were 0.32 V off, where 0.25 was allowed and predicting no change gives 0.44. That supports a large change's direction, and not its size. The other quantities are unchecked. Measured with Dy alone, in other stacks: about −0.25 V from a 1 nm cap, of which an unknown share reached the interface (Van Elshocht et al., Journal of Vacuum Science and Technology B 27, 209, 2009). No measured shift was compared for Na.", "limits": "There is no silicon channel, gate metal or fixed charge, and the layer was put at the interface by hand. The potentials have no explicit long-range electrostatics. PET-MAD's energies favour large dipoles more than r²SCAN's do, so it probably exaggerates differences between layers. The slab's free faces can set its gap. The melt's height is fixed by an assumed volume for each oxide, which the added thickness mostly repeats.", "note": "This is one small glass. Its step scatters from glass to glass by 0.6 to 1.2 V, depending on the layer, so only the mean of many is a prediction. A state's shares are as our DFT code divides it among the atoms, and another division would give other shares.", "caution": "Some of these results are doubtful; see the notes after them.", "zero_of_the_shifts": "The blank only adds HfO₂ to HfO₂, which should shift nothing, yet its vacuum step lies 0.26 ± 0.05 V from that of the stack with no layer, for an unknown cause. So the zero of these shifts is unsure by about that much, and those from the blank were mostly more negative than the measured ones.", "threshold_shift_of_all_cells_V": {"mean": -0.84, "standard_error": 0.089, "cells": 127, "mean_from_the_stack_with_no_layer": -0.579}, "r2SCAN": {"vacuum_step_hafnia_less_silica_eV": -0.261, "slab_gap_eV": 3.488, "highest_filled_state_shares": {"O": 0.94, "Si": 0.05, "Hf": 0.0, "Dy": 0.0, "Na": 0.01}, "lowest_empty_state_shares": {"O": 0.64, "Si": 0.12, "Hf": 0.08, "Dy": 0.1, "Na": 0.05}, "threshold_shift_V": -1.135, "largest_force_left_eV_per_angstrom": 0.136, "dopants": {"Dy": {"effective_coordination_number": 4.99, "oxygen_bond_angstrom": 2.238, "share_of_its_oxygens_on_Si": 0.21, "share_of_its_oxygens_on_Hf": 0.83}, "Na": {"effective_coordination_number": 4.2, "oxygen_bond_angstrom": 2.463, "share_of_its_oxygens_on_Si": 0.89, "share_of_its_oxygens_on_Hf": 0.11}}, "Si_O_Si_bridges": 44, "oxygens_on_one_Si": 8, "O_O_bonds": 0}, "structure_from_the_learned_potentials": {"cell_angstrom": [10.5, 10.5, 29.0], "elements": "O O Si O Si O O O O O Si Si O O O O O O O Si O O Si O O O O O Si O O O O Si O Si O Si O O Si O O O Si O O O Si O Si Si Si Si Si O O O O O O O O O Si Si Si Si O Si O Si O O O Hf O O O O O O O Hf Hf O O O O O Hf Hf O O O O O O Hf Hf O O Hf O Hf O O Hf Hf O Hf Hf O O Hf O Hf O O Hf O O O O O O Hf O Hf O O Hf O O O Hf O Hf Hf O O Hf Hf O Dy O O O Na O O O Dy O O O Dy Na Dy Dy Dy O", "tags": "111011001000011111000100110010101011101010011011010000000011000001111111212212121112222111212211112111111221122112221222212122221122111211222112111111111111111111", "positions_angstrom": [[0.552, 1.282, 13.157], [10.288, 4.415, 9.57], [2.342, 0.443, 9.585], [2.556, 7.418, 8.827], [1.164, 0.239, 12.096], [8.454, 1.878, 13.395], [2.048, 0.667, 8.0], [3.734, 3.728, 6.067], [1.824, 9.462, 9.907], [0.396, 8.59, 7.783], [4.088, 7.032, 8.477], [5.14, 9.681, 6.948], [4.251, 5.845, 7.389], [9.748, 5.567, 14.868], [2.54, 10.045, 12.586], [6.766, 3.494, 12.423], [0.16, 7.558, 10.187], [1.84, 4.04, 12.117], [7.866, 5.01, 7.678], [4.957, 4.532, 6.751], [5.914, 10.472, 8.149], [8.273, 10.484, 9.424], [1.022, 4.642, 8.64], [4.654, 8.32, 7.687], [6.358, 1.464, 10.464], [6.138, 9.376, 10.361], [7.579, 8.41, 7.978], [7.849, 2.363, 8.417], [8.398, 3.042, 12.253], [9.134, 9.117, 5.906], [0.073, 9.499, 12.015], [1.551, 3.405, 7.729], [6.957, 4.382, 10.038], [1.189, 8.236, 9.131], [5.059, 0.218, 12.39], [10.282, 7.883, 11.772], [4.576, 8.246, 12.354], [7.139, 3.821, 8.497], [3.26, 6.145, 11.719], [9.204, 5.132, 5.535], [2.886, 4.668, 11.1], [6.347, 9.361, 5.872], [3.873, 10.435, 6.275], [2.41, 4.874, 9.571], [5.298, 0.271, 10.772], [7.524, 7.031, 5.791], [5.942, 5.938, 11.962], [1.475, 1.174, 10.758], [2.306, 0.413, 6.417], [3.923, 0.52, 9.961], [7.704, 5.474, 6.129], [7.001, 9.549, 8.973], [0.225, 5.644, 5.922], [2.143, 3.384, 6.187], [7.676, 8.526, 6.353], [5.615, 3.677, 7.968], [6.231, 4.824, 5.723], [2.024, 1.841, 5.683], [4.916, 6.907, 9.868], [8.762, 2.228, 10.903], [0.423, 7.21, 5.466], [0.58, 5.734, 7.516], [1.295, 9.807, 5.751], [1.266, 4.502, 5.358], [0.193, 8.676, 6.191], [4.649, 6.901, 11.494], [5.929, 4.399, 11.319], [7.86, 1.512, 9.793], [8.69, 7.705, 11.974], [4.015, 9.612, 13.102], [7.262, 5.008, 15.284], [9.856, 1.513, 14.246], [9.337, 6.979, 21.808], [2.263, 0.456, 17.835], [7.587, 9.731, 23.581], [5.84, 8.442, 23.201], [3.648, 8.656, 18.473], [2.342, 4.459, 21.618], [7.696, 10.494, 19.798], [4.091, 2.049, 23.64], [4.648, 4.676, 14.503], [5.761, 5.152, 17.579], [0.569, 3.163, 19.823], [9.344, 3.2, 23.206], [0.589, 0.615, 22.107], [5.845, 4.45, 21.621], [0.593, 2.049, 23.635], [9.184, 8.035, 18.228], [7.435, 3.196, 19.352], [4.274, 3.214, 19.315], [9.338, 8.443, 23.2], [0.637, 1.813, 18.364], [4.085, 9.733, 23.576], [7.588, 7.291, 23.628], [4.081, 5.625, 20.024], [0.587, 0.439, 19.954], [0.895, 8.04, 16.54], [9.486, 5.391, 17.725], [7.589, 5.86, 22.101], [6.25, 6.726, 16.436], [9.607, 0.203, 17.818], [7.619, 2.582, 16.104], [3.954, 1.766, 18.004], [9.537, 2.901, 17.817], [8.995, 4.125, 16.115], [4.086, 7.293, 23.627], [4.089, 4.488, 23.573], [0.463, 6.824, 18.178], [2.387, 4.449, 19.438], [0.585, 9.734, 23.572], [4.088, 5.862, 22.101], [9.51, 9.529, 19.485], [7.626, 5.639, 20.004], [7.593, 2.047, 23.642], [4.09, 0.615, 22.113], [0.591, 4.49, 23.569], [3.529, 4.814, 16.073], [5.843, 9.701, 21.623], [2.34, 6.981, 21.803], [5.844, 3.197, 23.208], [2.342, 1.729, 21.819], [2.175, 3.048, 17.855], [5.839, 6.975, 21.811], [0.841, 8.37, 19.494], [2.337, 9.705, 21.618], [9.341, 4.454, 21.618], [2.342, 3.201, 23.204], [5.842, 1.726, 21.826], [2.373, 9.718, 19.513], [5.64, 0.684, 17.813], [9.34, 1.729, 21.822], [7.591, 0.612, 22.114], [0.546, 5.667, 19.929], [2.218, 5.736, 17.846], [7.69, 7.74, 15.156], [2.338, 8.445, 23.197], [9.232, 4.362, 12.569], [5.86, 4.618, 19.485], [0.588, 5.864, 22.096], [7.594, 4.487, 23.576], [9.333, 9.704, 21.621], [9.236, 4.293, 19.487], [0.691, 4.948, 13.519], [0.59, 7.294, 23.623], [5.691, 9.458, 19.238], [6.409, 8.126, 17.715], [4.366, 2.842, 16.346], [1.93, 4.947, 15.006], [8.168, 9.857, 12.829], [9.494, 0.116, 14.924], [4.412, 3.933, 11.067], [3.99, 0.422, 19.967], [9.346, 8.89, 16.212], [4.294, 6.814, 16.01], [0.514, 6.811, 12.738], [4.022, 9.538, 14.678], [3.069, 8.524, 16.378], [8.92, 6.061, 9.677], [8.106, 6.256, 13.615], [7.68, 1.519, 18.0], [5.977, 3.138, 14.831], [10.257, 2.894, 15.0]]}, "structure_after_r2SCAN": {"cell_angstrom": [10.5, 10.5, 29.0], "elements": "O O Si O Si O O O O O Si Si O O O O O O O Si O O Si O O O O O Si O O O O Si O Si O Si O O Si O O O Si O O O Si O Si Si Si Si Si O O O O O O O O O Si Si Si Si O Si O Si O O O Hf O O O O O O O Hf Hf O O O O O Hf Hf O O O O O O Hf Hf O O Hf O Hf O O Hf Hf O Hf Hf O O Hf O Hf O O Hf O O O O O O Hf O Hf O O Hf O O O Hf O Hf Hf O O Hf Hf O Dy O O O Na O O O Dy O O O Dy Na Dy Dy Dy O", "tags": "111011001000011111000100110010101011101010011011010000000011000001111111212212121112222111212211112111111221122112221222212122221122111211222112111111111111111111", "positions_angstrom": [[0.572, 1.205, 13.188], [10.292, 4.414, 9.567], [2.339, 0.446, 9.586], [2.556, 7.418, 8.827], [1.162, 0.2, 12.084], [8.484, 1.849, 13.405], [2.048, 0.667, 8.0], [3.734, 3.728, 6.067], [1.837, 9.459, 9.894], [0.396, 8.59, 7.783], [4.088, 7.032, 8.477], [5.14, 9.681, 6.948], [4.251, 5.845, 7.389], [9.95, 5.513, 14.853], [2.546, 9.998, 12.539], [6.834, 3.531, 12.428], [0.166, 7.535, 10.16], [1.913, 3.954, 12.05], [7.866, 5.01, 7.678], [4.957, 4.532, 6.751], [5.914, 10.472, 8.149], [8.275, 10.483, 9.403], [1.022, 4.642, 8.64], [4.654, 8.32, 7.687], [6.362, 1.474, 10.443], [6.127, 9.374, 10.344], [7.579, 8.41, 7.978], [7.849, 2.363, 8.417], [8.453, 3.0, 12.266], [9.134, 9.117, 5.906], [0.081, 9.468, 11.984], [1.551, 3.405, 7.729], [6.996, 4.399, 10.026], [1.189, 8.236, 9.131], [5.062, 0.216, 12.347], [10.251, 7.884, 11.722], [4.579, 8.232, 12.357], [7.139, 3.821, 8.497], [3.284, 6.107, 11.716], [9.204, 5.132, 5.535], [2.94, 4.637, 11.055], [6.347, 9.361, 5.872], [3.873, 10.435, 6.275], [2.434, 4.872, 9.54], [5.302, 0.278, 10.74], [7.524, 7.031, 5.791], [5.968, 5.938, 11.942], [1.463, 1.159, 10.76], [2.306, 0.413, 6.417], [3.924, 0.537, 9.936], [7.704, 5.474, 6.129], [7.001, 9.549, 8.973], [0.225, 5.644, 5.922], [2.143, 3.384, 6.187], [7.676, 8.526, 6.353], [5.615, 3.677, 7.968], [6.231, 4.824, 5.723], [2.024, 1.841, 5.683], [4.914, 6.899, 9.864], [8.778, 2.218, 10.894], [0.423, 7.21, 5.466], [0.58, 5.734, 7.516], [1.295, 9.807, 5.751], [1.266, 4.502, 5.358], [0.193, 8.676, 6.191], [4.666, 6.89, 11.495], [5.984, 4.41, 11.31], [7.871, 1.504, 9.792], [8.66, 7.685, 11.871], [4.028, 9.626, 13.062], [7.487, 5.091, 15.319], [9.863, 1.437, 14.261], [9.461, 6.968, 21.728], [2.39, 0.416, 17.694], [7.712, 9.721, 23.501], [5.964, 8.432, 23.122], [3.775, 8.676, 18.409], [2.466, 4.448, 21.538], [7.802, 10.496, 19.71], [4.216, 2.038, 23.56], [5.057, 5.208, 14.78], [5.76, 5.316, 17.514], [0.674, 3.145, 19.756], [9.468, 3.19, 23.126], [0.713, 0.604, 22.027], [5.97, 4.44, 21.541], [0.717, 2.038, 23.555], [9.264, 7.987, 18.287], [7.52, 3.224, 19.223], [4.417, 3.229, 19.197], [9.462, 8.433, 23.12], [0.74, 1.793, 18.292], [4.209, 9.723, 23.496], [7.713, 7.281, 23.548], [4.175, 5.62, 19.942], [0.729, 0.444, 19.874], [0.86, 8.061, 16.483], [9.634, 5.377, 17.685], [7.713, 5.849, 22.022], [6.18, 6.762, 16.165], [9.701, 0.176, 17.762], [7.682, 2.652, 16.077], [4.068, 1.81, 17.882], [9.636, 2.873, 17.782], [9.138, 4.12, 16.11], [4.211, 7.283, 23.548], [4.213, 4.478, 23.494], [0.557, 6.85, 18.137], [2.488, 4.429, 19.39], [0.709, 9.724, 23.492], [4.212, 5.852, 22.022], [9.635, 9.537, 19.437], [7.748, 5.639, 19.918], [7.718, 2.036, 23.563], [4.214, 0.604, 22.034], [0.715, 4.479, 23.489], [3.597, 5.014, 16.141], [5.967, 9.691, 21.543], [2.464, 6.971, 21.724], [5.968, 3.187, 23.128], [2.466, 1.719, 21.74], [2.279, 3.014, 17.824], [5.963, 6.965, 21.731], [0.989, 8.396, 19.404], [2.461, 9.694, 21.538], [9.466, 4.444, 21.538], [2.466, 3.19, 23.124], [5.967, 1.716, 21.746], [2.521, 9.74, 19.455], [5.732, 0.705, 17.681], [9.464, 1.719, 21.742], [7.715, 0.602, 22.035], [0.678, 5.665, 19.865], [2.304, 5.698, 17.773], [7.723, 7.789, 14.882], [2.462, 8.435, 23.117], [9.345, 4.279, 12.58], [5.968, 4.661, 19.391], [0.713, 5.854, 22.016], [7.718, 4.477, 23.496], [9.458, 9.694, 21.541], [9.339, 4.285, 19.43], [0.818, 4.92, 13.459], [0.714, 7.283, 23.544], [5.82, 9.448, 19.054], [6.621, 8.258, 17.358], [4.434, 3.008, 16.256], [2.175, 4.91, 14.836], [7.879, 9.596, 13.177], [9.444, 0.056, 14.945], [4.474, 3.923, 11.04], [4.123, 0.452, 19.861], [9.212, 8.823, 16.247], [4.163, 7.048, 16.117], [0.438, 6.781, 12.701], [4.069, 9.628, 14.636], [2.984, 8.784, 16.343], [8.907, 6.057, 9.715], [8.328, 6.214, 13.557], [7.784, 1.511, 17.929], [6.088, 3.365, 14.871], [10.33, 2.789, 15.034]]}, "notes_on_the_results": {"known_limit": "Where our DFT code holds a lanthanide's 4f shell in the core, it uses pslibrary's PAW files with an added f projector. That projector was set by agreement with VASP, so a repeat in VASP isn't wholly independent. "}, "run_times": ["melt and quench of 2 cells with the learned potential PET-MAD, 64 runs (162 atoms): 2,286 to 7,151 s each on 4 vCPUs (AMD EPYC, Intel Xeon).", "r²SCAN relaxation in our DFT code, 127 runs (162 atoms): 120 to 1,140 s each on 16 vCPUs (AMD EPYC, Intel Xeon).", "HSE06 single point in our DFT code, 4 runs (162 atoms): 818 to 1,476 s each on 16 vCPUs (Intel Xeon)."]}